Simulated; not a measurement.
{"formula": "Hf5Ti2In5", "space_group": "C2/m", "property": "Bader charges", "method": {"name": "r²SCAN, with Bader's analysis of the density", "program": "our DFT code", "known_error": "In our tests on over 100 crystals, our DFT code's and VASP's mean charges of an element differed by 0.01 e in the median, and by about 0.3 e at most, in perchlorates, where our DFT code's match a calculation with all the electrons."}, "notes": ["Sites are numbered by element in the order of the structure's list, and are given only where an element's atoms differ by 0.05 e or more.", "A Bader charge is not an oxidation state: in a salt it's usually smaller, and in an alloy it also counts how the atoms share the space.", "Our own script averages the atoms' charges, and gives any maximum of the density on a bond between two like atoms of a non-metal or metalloid to those atoms.", "Electrons between the atoms, as in an electride, count as an atom's unless the density has a maximum there.", "The values leave out spin–orbit coupling."], "caution": "The crystal's structure or ground state is in some doubt; see the notes after the results.", "values": {"mean_charges_e": {"Hf": 0.6, "Ti": 0.78, "In": -0.86}, "charges_of_unlike_sites_e": {"Hf1": 0.78, "Hf2": 0.4, "Hf3": 0.72, "In1": -0.92, "In2": -0.79, "In3": -0.89}, "mean_basin_volumes_Å3": {"Hf": 19.6, "Ti": 14.3, "In": 24.9}, "electrons_outside_the_atoms_per_formula_unit": 0.28}, "structure": {"cell": {"a": 15.337, "b": 3.268, "c": 11.095, "beta": 114.76}, "sites": [["Hf", "2a", 0, 0, 0], ["Hf", "4i", 0.1735, 0, 0.5179], ["Hf", "4i", 0.2201, 0, 0.2253], ["Ti", "4i", 0.1087, 0, 0.7372], ["In", "2d", 0, 0.5, 0.5], ["In", "4i", 0.3403, 0, 0.0294], ["In", "4i", 0.4387, 0, 0.7397]], "relaxed_in": "r²SCAN", "starting_structure": "a calculated one from the Alexandria database"}, "ground_state": {"method": "r²SCAN", "program": "our DFT code", "energy_above_hull_meV_per_atom": 51, "magnetic_order": "antiferromagnetic"}, "notes_on_the_results": {"notes": ["The density has maxima away from the nuclei, whose 0.28 electrons per formula unit belong to no atom.", "The remaining notes are on the crystal's structure and ground state.", "Only some starts reach its moments, and DFT often gives such a metal moments that the real one lacks, so this one's may not be real."]}, "run_times": {"this_property": ["Our DFT code, r²SCAN single point with Bader charges (24 atoms, 216 k-points, spin-polarised): 4.5 min on 16 vCPUs (AMD EPYC)."]}}